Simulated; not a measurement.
{"formula": "SrPd2Sb2", "space_group": "I4/mmm", "property": "vacancy", "of": {"defect": "Sr vacancy", "charge": 0}, "method": {"name": "r²SCAN supercell, relaxed in a fixed cell", "program": "dft", "known_error": "In 25 pure metals the vacancy's energy was 0.3 eV from the measured one on average and up to 1.1 eV off; no alloy or metallic compound was checked, and of magnetic compounds only two oxides, whose O vacancies were 0.3 and 0.9 eV too high."}, "notes": ["It is in a supercell of 50 atoms that repeats every 10.4 Å.", "In the compound the chemical potential of Sr is at most its element's, and wherever it is lower, the vacancy costs less by as much.", "The values leave out spin–orbit coupling.", "The remaining notes are on the crystal's structure and ground state.", "A real form can lie above another if it is made at high pressure or temperature. DFT can also misrank two forms, as r²SCAN puts rutile above anatase, and hcp Co above bcc."], "caution": "The crystal's structure or ground state is in some doubt; see the notes after the results.", "values": {"formation_energy_with_its_atom_put_in_its_element_eV": 3.58, "the_same_with_no_atom_moved_eV": 3.75, "element_as": "fcc Sr (space group Fm-3m, ferromagnetic in r²SCAN, unlike the real metal; the moments lower that metal by about 8 meV per Sr atom)", "change_of_net_moment_muB": 0.0}, "structure": {"cell": {"a": 4.648, "c": 11.011}, "sites": [["Sr", "2a", 0, 0, 0], ["Pd", "4d", 0, 0.5, 0.25], ["Sb", "4e", 0, 0, 0.3687]], "relaxed_in": "r²SCAN", "starting_structure": "a calculated one from the Materials Project"}, "ground_state": {"method": "r²SCAN", "program": "dft", "energy_above_hull_meV_per_atom": 12, "magnetic_order": "none"}, "notes_on_the_results": {"notes": ["Relaxing moves the nearest atoms: 10 Sb by between 0.19 Å inwards and 0.10 Å outwards; 8 Pd by between 0.08 Å inwards and 0.14 Å outwards.", "The vacancy is set against the supercell relaxed without it, which lies 0.16 eV under the undistorted crystal. A learned potential (PET-OMat) gave DFT its first guess. It finds the crystal itself ready to distort, as DFT does, so it didn't look for other minima, and one may be lower.", "The remaining notes are on the crystal's structure and ground state.", "The crystal lies 12 meV per atom above another structure of this formula, one from the Materials Project in space group P4/nmm."]}, "run_times": {"this_property": ["The learned potential PET-OMat, relaxations of a supercell with a vacancy (49 atoms, 1 defect position): 61 s on 16 vCPUs (AMD EPYC).", "r²SCAN relaxation in a fixed cell, 2 runs (18 k-points): 60 s (50 atoms, 5 steps) and 63 s (49 atoms, 6 steps) on 16 vCPUs (Intel Xeon).", "r²SCAN single point, 5 runs: from 36 s (49 atoms, 18 k-points) to 6.5 min (49 atoms, 150 k-points) on 16 vCPUs (Intel Xeon), summing to 15 min.", "r²SCAN single point, 2 runs (5 atoms): 30 s (180 k-points) and 2.5 min (1,500 k-points) on 4 vCPUs.", "Together these used 5.1 vCPU-hours.", "Its runs, timed or not, include those on the perfect crystal, but not any shared ones behind its element's energy."]}}